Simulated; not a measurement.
{"kind": "the pinning of a ferroelectric domain wall by a point defect", "material": "HfO₂", "phase": "the polar orthorhombic phase (Pca2₁), with its long axis a, its polar and spacer layers of oxygen stacked along b, and its polar axis c. Its non-polar parent is taken as the cubic fluorite", "condition": "on its own relaxed lattice", "wall": "180° wall on (010), with the tetragonal pattern reversed and the polar layers in register, which is locally Pbca", "domains": "B is A under the operation (a,b,−c) about a cation's site of the cubic fluorite. The tetragonal pattern is the oxygen columns' alternating shift along a.", "route": "As the wall moves, the threefold oxygens pass through the cations' plane, into the next tetrahedron along c. A layer that is half switched shears towards the monoclinic phase, and isn't counted as a form of this wall.", "defect": "Sc in place of Hf, with a charge of −1", "site": "at (0, 0, 0) of the non-polar parent's cell", "method": "Plane-wave PAW DFT at 0 K, with no applied field and no zero-point energy, in our DFT code, whose builds are named with the runs below. The main method is r²SCAN+rVV10, on whose forces the structures were relaxed. The periodic cell has 168 sites and two walls, and is 35 Å long. Its vectors are held at the clean cell's, midway through a step. The defect repeats every 7.3 Å along the wall, one to 53 Å², and every energy is for that area. A uniform background balances its charge, with no correction. Its images make a charged sheet, whose field can attract a wall that is more polarisable than a domain. One wall was put at 4 places, 5.0 Å apart. At each, the defect began on its own site, wherever the switching had carried that, and its diffusion wasn't searched. Deep in a domain the defect lies 11.3 Å or more from either wall. Each time DFT relaxed it, the learned potential PET-MAD then relaxed 11 shaken copies, and DFT tried the lowest other forms that it found, and those from the wall's other places, if any. PET-MAD also relaxed up to 10 starts each time with one nearby oxygen moved by about 1 Å. DFT tried up to three low forms from those, and any like forms from the other places, short of a hop, which lowered none of the structures. A wall's stated distance leaves out any slide or lean of under a fifth of a step. At its lowest place, the host's moves and any empty site count from a clean cell whose wall lies only about there, which can shift them by 0.1 Å or more. A climbing elastic band joins each place to the next. It began on the clean wall's path, and on another too where PET-MAD found a lower one from other orders of the moving rows. The values in r²SCAN, PBEsol, LDA and HSE06 are single points on the main method's structures, stretched to each one's own lattice, which tend to agree better than separate relaxations would. Our DFT code's energies are on a shifted 2×2×1 k-mesh, at a cutoff of 540 eV (510 in HSE06). Its search for lower electronic states was on for each of those points, which were closed shells, without spin.", "numerical_checks": "For 55 cases in AlN, GaN and ZnO, a cell of 1.5 or 2 times the area, with longer columns, changed 54 bindings by 0.012 eV on average (7% of their mean size, and 0.15 eV at most, though some under 0.04 eV rose by half or more), and one by 0.22 eV, or 46% (GaN's N vacancy with a charge of +3, which took another form in the wider cell). But the barrier through the defect, less the clean wall's, fell in 46 of the 47 that have one, on average by about 100% of its mean size, and in nine enough to change its sign. For three defects in PbTiO₃, at 2.25 times the area, those two changes were 27% and 87%. For six at HfO₂'s Pbca wall, at twice the area, they were 7% and 104%, and for a charged vacancy the second changed sign. At another of HfO₂'s (010) walls three bindings fell by 8 to 38%, most for a charged vacancy that had held the wall partway through a step. So barriers, and such bindings, hold only for the cell that is named. Other walls of fluorites, and the niobates, hadn't been compared so. In 16 cases VASP's bindings on the same structures differed by 4% on average. Three times as many shaken copies changed none of 15 defects in AlN, HfO₂ and PbTiO₃ by over 1 meV, but shakes can miss a lower form altogether. Only fluorites can have had such starts, and the method says if they did. ", "series": ["The 180° wall on (010), with the tetragonal pattern reversed and the polar layers in register, which is locally Pbca, moving so that the threefold oxygens pass through the cations' plane, into the next tetrahedron along c, in HfO₂, on its own relaxed lattice, with a defect at (0, 0, 0) of the non-polar parent's cell, in a supercell of 168 sites, changing the defect", "The 180° wall on (010), with the tetragonal pattern reversed and the polar layers in register, which is locally Pbca, moving so that the threefold oxygens pass through the cations' plane, into the next tetrahedron along c, with Sc in place of a cation, with a charge of −1, at (0, 0, 0) of the non-polar parent's cell, in a supercell of 168 sites, changing the crystal"], "lab_check": "No measured wall energy, barrier or binding energy was found for HfO₂ or ZrO₂, so these values are unchecked. Of the first twelve 180° walls calculated in Hf₀.₅Zr₀.₅O₂, the main method's lowest is the one that is locally Pbca, which is the one that has been imaged (PMC8814215). That is a weak test, since earlier calculations agree. A preprint's line scans find more La at two of HfO₂'s walls than in the domains (arXiv:2603.15041), and our mark, set beforehand, was that La paired with a vacancy binds by over 0.05 eV at more than half of the walls. It does so at four of the six that were calculated, one of them by only 0.07 eV, and the other two give no binding, since the vacancy hops. That too is weak, as it tests only a sign, and our rule for telling a hop was settled after those runs.", "frame": "The wall lies in the xy plane, with the domain A above it and B below, and a step moves it upwards, so that B grows. From the non-polar parent, A's cations are shifted against its anions towards +x, and B's towards −x, and at a 90° wall both towards +z as well. A row is a line of atoms along x.", "meanings": "The binding energy is how far the lowest of the wall's places lies below the defect deep in the domain that it prefers. It's about zero or negative for a defect that repels the wall. The highest climb is the largest rise from any place to a later one as the wall passes, where steps beyond those calculated are taken to have the clean barrier.", "binding_energy_eV": {"r²SCAN+rVV10": 0.018, "r²SCAN": 0.02, "PBEsol": 0.017, "LDA": 0.016, "HSE06": 0.021}, "energy_deep_in_B_less_that_deep_in_A_eV": {"r²SCAN+rVV10": 0.0, "r²SCAN": 0.0, "PBEsol": 0.0, "LDA": 0.0, "HSE06": 0.0}, "clean_wall's_barrier_eV": {"r²SCAN+rVV10": 0.826, "r²SCAN": 0.856, "PBEsol": 0.806, "LDA": 0.84, "HSE06": 0.93}, "barrier_of_the_step_through_the_defect_upwards_and_downwards_eV": {"r²SCAN+rVV10": [0.904, 0.895], "r²SCAN": [0.941, 0.938], "PBEsol": [0.883, 0.877], "LDA": [0.908, 0.899], "HSE06": [1.017, 1.018]}, "highest_climb_to_pass_the_defect_upwards_and_downwards_eV": {"r²SCAN+rVV10": [0.904, 0.895], "r²SCAN": [0.941, 0.938], "PBEsol": [0.883, 0.877], "LDA": [0.908, 0.899], "HSE06": [1.017, 1.018]}, "agreement": "The methods agree on the sign of the defect's binding energy to the wall, and span 24% of the largest value. The methods agree on the sign of the barrier of the step through the defect, as the mean of its two directions, less the clean wall's, and span 27% of the largest value. The methods agree on the sign of the highest climb to pass the defect, in the harder direction, less the clean wall's barrier, and span 23% of the largest value.", "as_the_wall_passes": {"states": ["defect deep in A", "wall 8.8 Å below the defect", "top of band 1", "wall 3.8 Å below the defect", "top of band 2", "wall 1.2 Å above the defect", "top of band 3", "wall 6.3 Å above the defect", "defect deep in B"], "energies_eV": {"r²SCAN+rVV10": [0.0, -0.001, 0.841, -0.018, 0.886, -0.009, 0.867, -0.004, 0.0], "r²SCAN": [0.0, -0.001, 0.872, -0.02, 0.921, -0.017, 0.895, -0.005, 0.0], "PBEsol": [0.0, -0.001, 0.823, -0.017, 0.866, -0.011, 0.846, -0.005, 0.0], "LDA": [0.0, -0.001, 0.856, -0.016, 0.892, -0.007, 0.88, -0.004, 0.0], "HSE06": [0.0, 0.0, 0.95, -0.02, 0.997, -0.021, 0.969, -0.005, 0.0]}}, "in_r²SCAN+rVV10": {"clean_wall_energy_mJ_per_m2": -39, "single_domain": {"lattice_Å": {"a": 5.231, "b": 5.018, "c": 5.043}, "change_of_polarisation_as_the_wall_passes_by_Berry_phases_µC_per_cm2": 136.1}, "deep_in_A": {"Sc in place of Hf": {"distances_to_the_nearest_counter_ions_Å": [2.05, 2.14, 2.15, 2.17, 2.21, 2.23, 2.29, 3.28], "Bader_charge": 2.13}, "furthest_move_of_a_host_atom": "O, by 0.07 Å"}, "deep_in_B": {"Sc in place of Hf": {"distances_to_the_nearest_counter_ions_Å": [2.05, 2.14, 2.15, 2.17, 2.2, 2.24, 2.29, 3.28], "Bader_charge": 2.13}, "furthest_move_of_a_host_atom": "O, by 0.07 Å"}, "at_the_lowest_of_the_wall's_places": {"Sc in place of Hf": {"distances_to_the_nearest_counter_ions_Å": [2.06, 2.14, 2.14, 2.19, 2.21, 2.23, 2.28, 3.32], "Bader_charge": 2.13}, "furthest_move_of_a_host_atom": "O, by 0.06 Å"}}, "from_the_last_filled_level_to_the_first_empty_one_on_the_k-mesh_deep_in_A_deep_in_B_and_at_the_lowest_place_eV": {"about": "The charged sheet bends the bands across this cell, which can narrow these by 1 eV or more, and in a squat cell its images can widen them. So they're neither the crystal's gap nor a lone defect's level.", "r²SCAN+rVV10": [4.62, 4.62, 4.68], "HSE06": [5.7, 5.7, 5.76], "with_the_walls_and_no_defect": {"r²SCAN+rVV10": 5.1, "HSE06": 6.25}}, "structure_in_r²SCAN+rVV10": {"about": "The atoms within 3.9 Å of the defect at the lowest of the wall's places, in Å from it.", "atoms": ["Sc 0.000 0.000 0.000", "O 0.685 -0.849 -1.750", "O -1.237 -1.449 0.967", "O 0.695 1.782 -0.955", "O -1.906 0.491 -0.949", "O 1.301 1.087 1.418", "O -1.248 1.200 1.402", "O 1.312 -1.583 0.996", "O -1.857 -2.138 -1.735", "Hf -2.495 2.247 0.022", "O 3.208 0.483 -0.947", "Hf 2.534 2.244 0.018", "Hf -2.473 -0.361 2.300", "Hf 2.531 -0.358 2.301", "Hf 0.032 2.593 2.308", "Hf 0.026 -2.617 2.300", "O 0.703 -0.869 3.326", "O 0.657 -3.455 -0.933", "Hf -2.497 -0.359 -2.653", "Hf 2.532 -0.369 -2.649", "Hf 0.025 -2.594 -2.649", "Hf 0.030 2.604 -2.648"]}, "run_times": ["r²SCAN+rVV10 relaxation of the unit cell in our DFT code, with starts or steps proposed by the learned potential PET-MAD, and its Berry phases (12 atoms): 73 s on 8 vCPUs (AMD EPYC).", "r²SCAN+rVV10 relaxations and elastic bands of a clean wall in our DFT code, with starts or steps proposed by the learned potential PET-MAD (84 atoms): 2,595 s on 8 vCPUs (AMD EPYC).", "r²SCAN+rVV10 single points in our DFT code, with a search for lower electronic states, 2 runs (84 to 168 atoms): 558 to 1,245 s each on 8 vCPUs (AMD EPYC).", "r²SCAN+rVV10 relaxations and elastic bands of the clean wall in the defect's cell, in our DFT code, with starts or steps proposed by the learned potential PET-MAD (168 atoms): 2,444 s on 16 vCPUs (AMD EPYC).", "r²SCAN+rVV10 relaxations of the defect with the wall at one place, in our DFT code, with starts or steps proposed by the learned potential PET-MAD, 6 runs (168 atoms): 157 to 298 s each on 16 vCPUs (AMD EPYC, Intel Xeon).", "r²SCAN+rVV10 relaxations in our DFT code, where the defect's forms at the wall's places differed, from each other's: 7 s on 16 vCPUs (AMD EPYC).", "a search by the learned potential PET-MAD for forms of the defect with one anion moved far, and r²SCAN+rVV10 relaxations in our DFT code of any low ones, 6 runs: 75 to 209 s each on 16 vCPUs (AMD EPYC, AMD EPYC 9755, Intel Xeon, Intel Xeon 6975P-C).", "r²SCAN+rVV10 elastic bands of one step of the wall, in our DFT code, with starts or steps proposed by the learned potential PET-MAD, 3 runs (168 atoms): 1,278 to 3,062 s each on 16 vCPUs (AMD EPYC, Intel Xeon, Intel Xeon 6975P-C).", "r²SCAN relaxation of the unit cell in our DFT code, with starts or steps proposed by the learned potential PET-MAD, and its Berry phases (12 atoms): 61 s on 8 vCPUs (AMD EPYC).", "r²SCAN single points in our DFT code, with a search for lower electronic states (168 atoms): 1,211 s on 8 vCPUs (AMD EPYC).", "PBEsol relaxation of the unit cell in our DFT code, with starts or steps proposed by the learned potential PET-MAD, and its Berry phases (12 atoms): 63 s on 8 vCPUs (AMD EPYC).", "PBEsol single points in our DFT code, with a search for lower electronic states (168 atoms): 417 s on 8 vCPUs (AMD EPYC).", "LDA relaxation of the unit cell in our DFT code, with starts or steps proposed by the learned potential PET-MAD, and its Berry phases (12 atoms): 55 s on 8 vCPUs (AMD EPYC).", "LDA single points in our DFT code, with a search for lower electronic states (168 atoms): 275 s on 8 vCPUs (AMD EPYC).", "HSE06 relaxation of the unit cell in our DFT code, with starts or steps proposed by the learned potential PET-MAD (12 atoms): 63 s on 8 vCPUs (AMD EPYC).", "HSE06 single points in our DFT code, with a search for lower electronic states (168 atoms): 107 s on one H200.", "r²SCAN+rVV10 single points in our DFT code, with a search for lower electronic states (168 atoms): 1,996 s on 16 vCPUs (AMD EPYC).", "r²SCAN single points in our DFT code, with a search for lower electronic states (168 atoms): 1,588 s on 16 vCPUs (Intel Xeon).", "PBEsol single points in our DFT code, with a search for lower electronic states (168 atoms): 436 s on 16 vCPUs (Intel Xeon).", "LDA single points in our DFT code, with a search for lower electronic states (168 atoms): 1,342 s on 16 vCPUs (Intel Xeon).", "HSE06 single points in our DFT code, with a search for lower electronic states (168 atoms): 16,382 s on 16 vCPUs (Intel Xeon 6975P-C)."]}